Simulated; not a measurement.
{"subject": "Segregation of Ni to the coincidence interface of Rh(111) with β-Si3N4(0001)", "series": ["Guests at the coincidence interface of Rh(111) with β-Si3N4(0001), in which the guest changes", "Ni at the interfaces of Rh (fcc), in which the other material or the faces that meet changes"], "method": "Plane-wave PAW r²SCAN, at a cutoff of 510 eV, with no spin–orbit coupling, zero-point energy or entropy. The periodic cell has 293 sites and one guest for every 1.56 nm² of the interface, 13.4 Å from its images. Its size is fixed, and its second interface, whose atoms are held, is 10.7 Å away across the Rh. The learned potential PET-MAD proposed forms at the interface from 33 starts. r²SCAN relaxed 7 of those forms, mostly the likeliest to be lowest. The perfect crystal, in a cell of 108 sites, was searched likewise. The starts had the guest both on sites and in holes, and an atom that it replaces goes to the perfect crystal. A guest beside a vacancy wasn't tried, and a large one may lie lower there. Nor was it tried on the sites of the Si3N4 or inside that, where it may lie lower. Relaxations ran to 0.015 eV/Å, looser than the program's default, on 2 k-points with a Gaussian smearing of 0.25 eV. Each energy is a single point on 19 k-points, at a smearing of 0.15 eV, with a search for lower electronic states, extrapolated to no smearing. In those the program solves a few k-points and interpolates to the rest, which isn't its default, and the search's trials take a coarser mesh. The other cells' meshes are about as dense. The other methods are such single points on r²SCAN's lowest structures, scaled to their own volume of Rh: PBEsol (480 eV, lengths × 0.9943) and RPBE (480 eV, lengths × 1.0142). Neighbours are an element's atoms up to 1.25 times as far as its nearest. A segregation energy is a form's energy less that of the guest's lowest form in the perfect crystal, so a negative one means that the interface binds it. Whether the guest would dissolve or precipitate isn't tested.", "known_errors": "In our tests on 6 cases at interfaces, twice the area moved the lowest segregation energy by 0.04 eV on average (8% of the mean size, and at most 0.11 eV), and the change in the work of separation by 0.07 eV on average (8% of the mean size, and at most 0.18 eV). Harder searches on other potentials found a form over 0.05 eV lower, in the bulk or at the interface, in none of 20 random cases, and on the faces in 4 of 20. None of those tests had a compound wire or SiO2. ", "lab_check": "Too few measurements could be compared to pass or fail our segregation energies at interfaces. Against the only one, a loosely measured enthalpy at Al's interface with Al₂O₃, r²SCAN bound the guest too weakly, by 57% of the measured size.", "clean_interface": {"method": "r²SCAN", "surface_cells_of_wire_and_partner": [25, 3], "angle_between_their_shortest_lattice_vectors_deg": 30.0, "wire_strain_percent": 0, "partner_principal_strains_percent": [2.0, 2.0], "wire_thickness_A": 10.7, "partner_thickness_A": 12.0, "wire_atoms_in_a_full_layer": 25, "wire_atoms_added_at_the_interface": 0, "wires_outer_layers": [{"atoms": 25, "spacing_from_the_partners_first_layer_A": 1.95}], "pairs_across_the_interface": {"Rh-N": {"shortest_A": 2.08, "within_2.56_A": {"pairs_per_nm2": 11.5, "mean_A": 2.2}}, "Rh-Si": {"shortest_A": 2.26, "within_3.04_A": {"pairs_per_nm2": 19.2, "mean_A": 2.67}}}, "work_of_separation_J_m2": 2.5, "work_of_parting_one_layer_within_the_wire_J_m2": 3.88, "found_by": "learned potentials' searches over translations and the number of the wire's atoms, with the lowest forms relaxed in r²SCAN. The orientation and termination were chosen, and the interface was kept sharp."}, "in_the_perfect_crystal": [{"form": "in place of Rh", "r²SCAN": {"site_without_the_guest": {"neighbours": "12 Rh at a mean 2.69 Å", "Voronoi_volume_A3": 13.7}, "guest_to_neighbours_A": {"Rh": [2.67, 2.67, 2.67, 2.67, 2.67, 2.67, 2.67, 2.67, 2.67, 2.67, 2.67, 2.67]}, "guest_Voronoi_volume_A3": 13.4, "largest_move_of_the_host_A": 0.02, "guest_Bader_charge_e": 0.26, "guest_Hirshfeld_moment_muB": 0.87}, "PBEsol": {"guest_Hirshfeld_moment_muB": 0.0}, "RPBE": {"guest_Hirshfeld_moment_muB": 0.0}}], "at_the_interface": [{"form": "in place of Rh, 1.1 Å from the plane", "such_places_per_nm2": 0.64, "r²SCAN": {"site_without_the_guest": {"neighbours": "9 Rh at a mean 2.64 Å and 4 N at a mean 3.22 Å", "Voronoi_volume_A3": 15.1}, "guest_to_neighbours_A": {"Rh": [2.51, 2.51, 2.51, 2.6, 2.6, 2.6, 2.74, 2.74, 2.74], "N": [3.21, 3.21, 3.21, 3.33]}, "guest_Voronoi_volume_A3": 14.7, "largest_move_of_the_host_A": 0.05, "guest_Bader_charge_e": 0.31, "guest_Hirshfeld_moment_muB": 0.97, "segregation_energy_eV": -0.33}, "PBEsol": {"guest_Hirshfeld_moment_muB": 0.0}, "RPBE": {"guest_Hirshfeld_moment_muB": 0.0}}, {"form": "in place of Rh, 1.0 Å from the plane (the roomiest site)", "such_places_per_nm2": 1.92, "r²SCAN": {"site_without_the_guest": {"neighbours": "9 Rh at a mean 2.67 Å, 2 Si at a mean 3.23 Å and 5 N at a mean 3.43 Å", "Voronoi_volume_A3": 15.2}, "guest_to_neighbours_A": {"Rh": [2.56, 2.6, 2.6, 2.62, 2.63, 2.67, 2.68, 2.69, 2.7], "Si": [3.03, 3.59], "N": [3.06, 3.12, 3.68, 3.72, 3.83]}, "guest_Voronoi_volume_A3": 15.0, "largest_move_of_the_host_A": 0.06, "guest_Bader_charge_e": 0.32, "guest_Hirshfeld_moment_muB": 1.01, "segregation_energy_eV": -0.29}}, {"form": "in place of Rh, 1.0 Å from the plane (the tightest site)", "such_places_per_nm2": 1.92, "r²SCAN": {"site_without_the_guest": {"neighbours": "1 N at a mean 2.08 Å, 1 Si at a mean 2.40 Å and 9 Rh at a mean 2.69 Å", "Voronoi_volume_A3": 12.8}, "guest_to_neighbours_A": {"N": [1.96], "Si": [2.33], "Rh": [2.56, 2.57, 2.57, 2.62, 2.65, 2.71, 2.71, 2.77, 2.87]}, "guest_Voronoi_volume_A3": 12.2, "largest_move_of_the_host_A": 0.11, "guest_Bader_charge_e": 0.3, "guest_Hirshfeld_moment_muB": 0.54, "segregation_energy_eV": -0.26}}, {"form": "in place of Rh, 1.1 Å from the plane", "such_places_per_nm2": 1.92, "r²SCAN": {"site_without_the_guest": {"neighbours": "1 N at a mean 2.18 Å, 1 Si at a mean 2.34 Å and 9 Rh at a mean 2.71 Å", "Voronoi_volume_A3": 13.1}, "guest_to_neighbours_A": {"N": [2.07], "Si": [2.34, 2.92], "Rh": [2.57, 2.61, 2.62, 2.64, 2.69, 2.71, 2.72, 2.81, 2.81]}, "guest_Voronoi_volume_A3": 12.6, "largest_move_of_the_host_A": 0.11, "guest_Bader_charge_e": 0.28, "guest_Hirshfeld_moment_muB": 0.6, "segregation_energy_eV": -0.24}}, {"form": "in place of Rh, 3.3 Å from the plane", "such_places_per_nm2": 1.92, "r²SCAN": {"site_without_the_guest": {"neighbours": "12 Rh at a mean 2.69 Å", "Voronoi_volume_A3": 13.8}, "guest_to_neighbours_A": {"Rh": [2.59, 2.6, 2.61, 2.61, 2.63, 2.64, 2.67, 2.68, 2.68, 2.71, 2.73, 2.94]}, "guest_Voronoi_volume_A3": 13.4, "largest_move_of_the_host_A": 0.05, "guest_Bader_charge_e": 0.28, "guest_Hirshfeld_moment_muB": 0.94, "segregation_energy_eV": -0.17}}, {"form": "in place of Rh, 1.2 Å from the plane", "such_places_per_nm2": 1.92, "r²SCAN": {"site_without_the_guest": {"neighbours": "1 Si at a mean 2.26 Å, 9 Rh at a mean 2.66 Å and 5 N at a mean 3.38 Å", "Voronoi_volume_A3": 13.5}, "guest_to_neighbours_A": {"Si": [2.2], "Rh": [2.51, 2.55, 2.59, 2.61, 2.62, 2.64, 2.64, 2.65, 2.91], "N": [3.02, 3.22, 3.23, 3.57, 3.77]}, "guest_Voronoi_volume_A3": 13.0, "largest_move_of_the_host_A": 0.07, "guest_Bader_charge_e": -0.18, "guest_Hirshfeld_moment_muB": 0.0, "segregation_energy_eV": -0.15}}], "lowest_form": {"segregation_energy_eV": {"r²SCAN": -0.33, "PBEsol": -0.38, "RPBE": -0.3}, "agreement": "The methods agree on the sign. In r²SCAN, PBEsol and RPBE the interface binds the guest. They span 0.08 eV, or 21% of the largest."}, "cohesion": {"method": "The cell is parted between its two materials by 13 Å of vacuum, with a dipole correction, and relaxed. The change in the work of separation is the guest's energy on the faces less that in its lowest form at the interface (Rice and Wang's measure), so a positive one strengthens it and a negative one embrittles it. This is ideal brittle parting, with no plasticity, and it matters only as far as the guest gathers there. r²SCAN relaxed 5 of the potential's forms on the faces. The two materials stay joined at the cell's second interface.", "lab_check": "This sort missed its lab check, of the sign of a guest's effect on adhesion. With the guest in the lowest form that counted on either face, r²SCAN (in some cases r²SCAN+rVV10) had the right sign in 12 of 13 cases where it lowers a measured adhesion, and in 6 of 11 where it raises one (3 of 11 before we found values on oxides' faces unsound, and stopped counting them). With the guest kept on the wire's face those were 9 of 13 and 9 of 11. Most of the measurements are loose, and a bare face can be far more reactive than a real one.", "doubts": ["Some of these results are doubtful; see the notes after them."], "with_the_guest_on_the_face_of_the_wire": {"form": "in place of Rh, 2.1 Å beneath the outermost plane of the face of Rh", "r²SCAN": {"site_without_the_guest": {"neighbours": "12 Rh at a mean 2.68 Å", "Voronoi_volume_A3": 13.6}, "guest_to_neighbours_A": {"Rh": [2.59, 2.59, 2.6, 2.66, 2.67, 2.67, 2.68, 2.68, 2.68, 2.68, 2.69, 2.69]}, "guest_Voronoi_volume_A3": 13.2, "largest_move_of_the_host_A": 0.06, "guest_Bader_charge_e": 0.34, "guest_Hirshfeld_moment_muB": 1.05, "change_in_work_function_eV": -0.01, "segregation_energy_eV": -0.25}, "PBEsol": {"guest_Hirshfeld_moment_muB": 0.19}, "RPBE": {"guest_Hirshfeld_moment_muB": 0.7}, "change_in_work_of_separation_eV_per_guest": {"r²SCAN": 0.08, "PBEsol": 0.3, "RPBE": 0.2}, "at_this_coverage": {"r²SCAN": {"J_m2": 0.01, "percent_of_the_clean_work": 0.3}}, "agreement": "The methods agree on the sign. In r²SCAN, PBEsol and RPBE it raises the work of separation of the interface. They span 0.22 eV, or 73% of the largest."}, "with_the_guest_on_the_face_of_the_other_material": {"form": "added, 0.3 Å beyond the outermost plane of the face of Si3N4", "r²SCAN": {"guest_to_neighbours_A": {"N": [1.91, 1.94], "Si": [2.2]}, "largest_move_of_the_host_A": 0.39, "guest_Bader_charge_e": 0.59, "guest_Hirshfeld_moment_muB": 0.93, "change_in_work_function_eV": -0.14, "segregation_energy_eV": 0.19}, "PBEsol": {"guest_Hirshfeld_moment_muB": 0.62}, "RPBE": {"guest_Hirshfeld_moment_muB": 0.74}, "change_in_work_of_separation_eV_per_guest": {"r²SCAN": 0.52, "PBEsol": 0.89, "RPBE": 0.81}, "at_this_coverage": {"r²SCAN": {"J_m2": 0.05, "percent_of_the_clean_work": 2.1}}, "agreement": "The methods agree on the sign. In r²SCAN, PBEsol and RPBE it raises the work of this parting, which isn't the easiest. They span 0.37 eV, or 42% of the largest."}, "notes_on_the_results": {"doubts": ["In r²SCAN, on the faces, the cell without the guest is magnetic, which may be an artefact.", "So its faces are metastable, and the value of a guest that disturbs them is unsure by up to about 0.7 eV.", "The bare Si3N4 is rough and soft. "]}}, "structure": {"about": "The lowest form at the interface, relaxed in r²SCAN, in Å, from the guest outwards. The interface is normal to z.", "cell": [[13.437, 0.0, 0.0], [-6.718, 11.637, 0.0], [0.0, 0.0, 22.73]], "atoms": "Ni 0.00 0.00 0.00; Rh 1.28 -2.14 0.26; Rh -2.49 -0.05 0.26; Rh 1.21 2.18 0.26; Rh -0.02 -1.55 -2.08; Rh 1.35 0.77 -2.09; Rh -1.34 0.79 -2.09; Rh 2.73 0.07 0.23; Rh -1.43 2.33 0.23; Rh -1.31 -2.40 0.24; N 2.24 1.12 2.01; N -0.15 -2.50 2.01; N -2.09 1.38 2.01; N 0.00 0.00 3.33; Rh 2.68 -1.53 -1.98; Rh -2.67 -1.55 -1.98; Rh -0.02 3.09 -1.99; Si 1.72 0.21 3.41; Si -0.68 -1.60 3.41; Si -1.05 1.39 3.41; Si 2.84 -2.32 2.11; Si -3.43 -1.30 2.11; Si 0.59 3.62 2.11; N 2.39 -1.40 3.51; N 0.01 2.78 3.51; N -2.41 -1.37 3.51; Rh 1.35 -0.79 -4.24; Rh -1.37 -0.77 -4.24; Rh 0.01 1.57 -4.24; Rh 1.31 -3.84 -2.16; Rh -3.99 0.79 -2.16; Rh 2.67 3.07 -2.16; Rh 4.03 0.75 -2.12; Rh -1.37 -3.86 -2.12; Rh -2.67 3.12 -2.12; Si 3.35 2.47 2.05; Si 0.46 -4.14 2.05; Si -3.82 1.68 2.05; Rh -0.04 -4.70 -0.08; Rh 4.10 2.33 -0.08; Rh -4.07 2.39 -0.08; Rh -0.13 4.73 0.11; Rh 4.16 -2.25 0.11; Rh -4.03 -2.47 0.11; N 2.24 -4.01 2.12; N 2.35 3.95 2.12; N -4.60 0.07 2.12; Rh 2.63 -4.48 0.03; Rh -5.19 -0.04 0.04; Rh 2.56 4.52 0.04; Rh -0.02 -3.09 -4.31; Rh 2.68 1.54 -4.31; Rh -2.67 1.56 -4.31; Rh 5.45 0.04 0.21; Rh -2.69 -4.74 0.20; Rh -2.76 4.70 0.20; N 2.24 1.03 4.89; N -0.23 -2.46 4.89; N -2.02 1.43 4.89; N 4.53 -2.51 2.13; N -4.44 -2.66 2.13; N -0.09 5.18 2.13; Rh 2.71 -3.09 -4.27; Rh -4.04 -0.80 -4.27; Rh 1.32 3.90 -4.27; Rh 4.03 -0.79 -4.28; Rh -2.71 -3.09 -4.28; Rh -1.34 3.89 -4.28; Rh 4.03 -3.83 -2.10; Rh -5.34 -1.57 -2.10; Rh 1.30 5.41 -2.10; Rh 5.41 -1.50 -2.06; Rh -4.01 -3.93 -2.07; Rh -1.41 5.44 -2.06; N 4.27 2.46 3.52; N -0.01 -4.93 3.52; N -4.27 2.47 3.52; Si 2.95 -2.26 4.92; Si 0.48 3.69 4.92; Si -3.44 -1.42 4.92; N 0.00 0.00 6.32; Rh 0.00 0.00 -6.38; Si 3.26 2.47 4.93; Si 0.50 -4.06 4.93; Si -3.77 1.60 4.93; Si 1.75 0.20 6.33; Si -0.71 -1.61 6.33; Si -1.04 1.42 6.33; Rh -5.42 3.13 -2.13; N 2.25 -3.88 4.89; N 2.23 3.89 4.89; N -4.49 -0.01 4.89; Si 3.34 -5.41 2.06; Si 3.01 5.61 2.06; Si -6.36 -0.19 2.06; N -4.41 4.84 2.02; N 2.47 -1.41 6.36; N -2.46 -1.43 6.36; N -0.02 2.85 6.36; Rh -2.71 -0.04 -6.43; Rh 1.39 -2.32 -6.44; Rh 1.32 2.37 -6.44; Rh -1.35 -5.42 -4.29; Rh 2.71 0.00 -6.50; Rh -1.36 -2.34 -6.50; Rh 5.36 1.55 -4.29; Si 5.64 -2.49 3.42; Rh -1.36 2.35 -6.50; Rh -6.69 0.80 -2.08; Rh -4.03 3.88 -4.29; Rh 1.34 -5.43 -4.29; Rh 5.34 -4.61 0.07; Rh 4.03 3.89 -4.30; Rh -5.39 1.56 -4.30; Rh -6.69 2.34 0.19; Rh -4.07 5.46 -2.08; Rh 6.77 -2.32 0.07; Rh -5.40 4.69 0.21; N 4.69 -2.46 4.91; N -4.48 -2.83 4.91; N -0.22 5.30 4.91; Si -4.98 4.05 3.45; N -7.05 1.40 2.02; Rh 5.38 -3.09 -4.30; N 6.64 -1.05 3.49; N 4.31 -5.36 3.49; Si 3.29 -5.31 4.91; Si 2.95 5.50 4.91; Si -6.24 -0.19 4.91; Rh 0.00 -4.63 -6.46; Rh 4.01 2.33 -6.46; Rh -4.02 2.32 -6.46; Rh 4.02 -5.42 -4.27; Rh 6.72 -0.76 -4.27; N 4.25 2.45 6.37; N -0.01 -4.90 6.37; Rh 6.72 -3.88 -2.12; N -4.25 2.47 6.37; Rh 4.04 -2.34 -6.57; Rh 0.01 4.68 -6.57; Rh -4.06 -2.32 -6.57; N 2.26 1.03 7.78; N -0.24 -2.47 7.78; N -2.02 1.45 7.78; N -4.47 4.91 4.90; Rh -2.68 -4.65 -6.45; Rh 5.36 0.01 -6.45; Rh -2.69 4.65 -6.45; Rh 2.71 -4.64 -6.46; Rh -5.38 -0.02 -6.46; Rh 2.67 4.68 -6.46; N 6.72 -3.88 3.35; N -6.72 3.88 3.40; Si -7.45 2.29 3.44; N -6.95 1.42 4.90; Si 2.95 -2.27 7.80; Si -3.44 -1.41 7.80; Si 0.49 3.69 7.80; Rh 0.03 -1.56 -8.54; Rh 1.34 0.81 -8.54; Rh -1.37 0.76 -8.54; Si 0.49 -4.07 7.82; Si 3.28 2.46 7.82; Si -3.78 1.62 7.82; Si 5.68 -2.46 6.34; Si 6.06 -5.51 3.41; Rh -6.72 5.39 -2.13; Rh -8.03 3.13 -2.13; Rh -6.72 3.88 -4.38; N 2.24 -3.88 7.82; N 2.24 3.88 7.82; N -4.48 0.01 7.82; Si -4.97 4.07 6.34; N 0.00 0.00 9.23; Rh 2.68 -1.57 -8.73; Rh -2.71 -1.53 -8.73; Rh 0.02 3.12 -8.73; N 6.70 -1.02 6.36; Rh -8.08 4.62 0.21; Rh 8.04 -4.70 0.07; N 4.26 -5.32 6.36; Si -0.72 -1.61 9.21; Si 1.75 0.19 9.21; Si -1.04 1.43 9.21; N 4.70 -2.44 7.78; N -4.47 -2.85 7.78; N -0.24 5.30 7.78; Rh 1.41 -3.84 -8.60; Rh 2.63 3.15 -8.60; Rh -4.04 0.71 -8.60; Rh 6.71 -2.31 -6.46; Rh 5.36 -4.66 -6.46; Rh -5.34 4.64 -6.51; Rh 6.70 -5.43 -4.30; Rh 8.07 -3.11 -4.30; Rh -6.75 2.31 -6.51; N 2.47 -1.42 9.23; N -2.47 -1.42 9.23; N -0.01 2.85 9.23; Rh -1.23 -3.88 -8.89; Rh 3.98 0.88 -8.89; Rh -2.75 3.01 -8.89; Si 8.46 -3.63 3.41; Si 3.28 -5.29 7.81; Si 2.94 5.49 7.81; Si -6.23 -0.19 7.81; Si -7.74 5.30 3.45; N 6.72 -3.88 6.33; N -6.72 3.88 6.34; Si -7.43 2.27 6.34; N -4.47 4.91 7.79; Rh 5.29 -1.50 -8.64; Rh -3.95 -3.82 -8.64; Rh -1.35 5.34 -8.64; Si 6.01 -5.48 6.34; N -8.71 5.40 2.02; Rh 4.04 -3.90 -8.86; N -0.03 -4.91 9.27; Rh -5.41 -1.55 -8.86; N 4.27 2.44 9.27; Rh 1.35 5.46 -8.86; N -4.25 2.48 9.27; N -6.96 1.41 7.79; Rh -5.36 2.96 -8.61; N 0.00 0.01 -10.79; Si -0.72 -1.63 -10.69; Si 1.77 0.20 -10.69; Si -1.06 1.44 -10.69; N -0.20 -2.48 10.63; N 2.25 1.08 10.63; N -2.06 1.42 10.63; Rh -9.41 5.40 -2.08; Rh -4.01 5.39 -8.78; N 2.46 -1.34 -10.71; N -2.40 -1.45 -10.71; N -0.07 2.81 -10.71; Si 5.68 -2.45 9.22; Rh -6.77 0.78 -8.78; N 9.21 -5.22 3.49; Si 8.46 -3.68 6.34; Si -4.97 4.08 9.23; Si 2.92 -2.28 10.70; Si -3.44 -1.39 10.70; Si 0.51 3.68 10.70; Rh 8.07 -4.65 -6.46; N -8.74 5.31 4.90; Si -7.76 5.30 6.34; Rh -8.07 4.70 -6.51; N 4.25 -5.29 9.26; N 6.72 -1.03 9.26; Si 0.46 -4.08 10.75; Si 3.30 2.45 10.75; Si -3.77 1.65 10.75; Rh 6.72 -3.87 -8.58; N -0.26 -4.87 -10.58; N 4.35 2.23 -10.58; N -4.10 2.66 -10.58; Rh 9.41 -5.44 -4.26; N 2.21 -3.88 10.81; N -4.47 0.03 10.81; N 2.25 3.86 10.81; N 4.67 -2.46 10.64; N -4.47 -2.81 10.64; N -0.21 5.28 10.64; Si -7.42 2.27 9.23; N 6.72 -3.87 9.25; N -6.72 3.88 9.25; Rh -6.60 5.53 -8.61; Si 6.00 -5.48 9.22; Rh -8.20 3.16 -8.61; Si 5.63 -2.48 -10.66; N 9.19 -5.29 6.36; Si 3.28 -5.25 10.74; Si -6.19 -0.21 10.74; Si 2.91 5.47 10.74; Si -4.92 4.21 -10.62; N 4.31 -5.21 -10.57; N -4.49 5.00 10.64; N 6.76 -1.12 -10.57; N -6.87 1.39 10.64; N -8.74 5.32 7.79; Si 8.46 -3.69 9.22; Si -7.34 2.16 -10.62; Si -7.77 5.30 9.23; N 6.72 -3.87 -10.70; N -6.72 3.88 -10.71; Si 6.05 -5.51 -10.66; Rh -9.38 5.48 -8.78; N 9.18 -5.30 9.26; Si 8.47 -3.63 -10.66; Si -7.90 5.28 -10.62; N -8.80 5.26 10.64; N 9.07 -5.29 -10.57"}, "run_times": ["relaxations with the learned potential PET-MAD, which propose the guest's sites, 3 runs (108 to 293 atoms): 131 to 396 s each on 16 vCPUs (AMD EPYC, Intel Xeon).", "r²SCAN relaxation (108 atoms): 135 s on 8 vCPUs (AMD EPYC).", "r²SCAN relaxation, 12 runs (108 to 293 atoms): 298 to 2,607 s each on 16 vCPUs (AMD EPYC, Intel Xeon).", "r²SCAN single point, with a search for lower electronic states, in the DFT code, 3 runs (108 to 293 atoms): 35 to 326 s each on one H200.", "r²SCAN single point, with a search for lower electronic states, in the DFT code (108 atoms): 648 s on 16 vCPUs (Intel Xeon).", "PBEsol stresses of the perfect crystal, for its lattice, in the DFT code (1 atoms): 6 s on 16 vCPUs (AMD EPYC).", "PBEsol single point, with a search for lower electronic states, in the DFT code (108 atoms): 314 s on 16 vCPUs (AMD EPYC).", "PBEsol single point, with a search for lower electronic states, in the DFT code, 5 runs (108 to 294 atoms): 25 to 95 s each on one H100.", "RPBE stresses of the perfect crystal, for its lattice, in the DFT code (1 atoms): 5 s on 16 vCPUs (AMD EPYC).", "RPBE single point, with a search for lower electronic states, in the DFT code (108 atoms): 574 s on 16 vCPUs (AMD EPYC).", "RPBE single point, with a search for lower electronic states, in the DFT code, 3 runs (108 to 293 atoms): 24 to 97 s each on one H200.", "r²SCAN single point, with a search for lower electronic states, in the DFT code, 9 runs (293 to 294 atoms): 103 to 180 s each on one H100.", "PBEsol single point, with a search for lower electronic states, in the DFT code, 2 runs (293 atoms): 42 to 79 s each on one H200.", "RPBE single point, with a search for lower electronic states, in the DFT code, 4 runs (293 to 294 atoms): 62 to 126 s each on one H100.", "r²SCAN relaxation, 6 runs (293 to 294 atoms): 21 to 50 s each on one H100."]}